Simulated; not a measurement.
{"formula": "FeGe2", "space_group": "I4/mcm", "property": "surface energy and work function", "of": {"face": "(1 0 1)", "termination": "Ge, with Fe at 0.36 Å beneath it as cut"}, "method": {"name": "r²SCAN on a slab", "program": "dft", "known_error": "In our r²SCAN tests on four faces of Fe and Ni, work functions were 0.25 to 1.0 eV too low, and Fe's mean surface energy matched measurement; other magnets' are untested."}, "notes": ["The slab was started in the crystal's magnetic order, and no other was tried at the face.", "The surface stress is rough: in our test on one face of a metal, it went from 0.8 to 1.9 N/m with the mesh and the thickness.", "The moments are sizes, for each element's outermost atoms, however deep those lie. Each is within a sphere whose radius is about 0.4 of its atom's shortest bond, so a change in that bond at the face changes the value by that alone.", "The cut breaks 17.6 Fe–Ge (2.55 Å), 4.4 Fe–Fe (2.46 Å) and 4.4 Ge–Ge (2.59 Å) bonds per nm², for the two new faces together.", "The slab is bare and stoichiometric. A learned potential (PET-OMat) chose its cut and starting positions, from which r²SCAN relaxed it. A reconstruction may have been missed, and no other thickness was tried.", "The remaining notes are on the crystal's structure and ground state.", "r²SCAN puts the magnetic metals Cr, Fe and Co too low in energy beside many of their compounds, so one that has been made can seem unstable, most of all where that element is among its competing phases.", "r²SCAN can give a metal moments that are too large, or that the real one lacks, and can choose the wrong order."], "values": {"surface_energy_J_per_m2": 1.04, "work_function_eV": 4.53, "tensile_surface_stress_averaged_over_directions_N_per_m": 1.6, "outer_atoms_move_out_from_slab_middle_A": {"Ge": -0.1}, "moment_within_spheres_of_topmost_atoms_μB": {"Fe": 2.31}, "their_moment_within_spheres_in_the_crystal_μB": {"Fe": 2.08}}, "structure": {"cell": {"a": 5.911, "c": 4.918}, "sites": [["Fe", "4a", 0, 0, 0.25], ["Ge", "8h", 0.1547, 0.6547, 0]], "relaxed_in": "r²SCAN", "starting_structure": "a calculated one from the Materials Project", "slab": {"atoms": 36, "thickness_A": 11.3, "surface_cell": {"a": 5.91, "b": 7.69, "gamma": 90.0}}}, "ground_state": {"method": "r²SCAN", "program": "dft", "energy_above_hull_meV_per_atom": 130, "magnetic_order": "antiferromagnetic"}, "run_times": {"this_property": ["The learned potential PET-OMat, first guess at the structure, which DFT may not use (12 atoms): 7 s on 4 vCPUs (Intel Xeon).", "The learned potential PET-OMat, screening and relaxations of candidate slabs, 3 runs (at most 96 atoms): from 41 s (1 face) to 2.7 min (12 faces) on 16 vCPUs, summing to 4.2 min.", "r²SCAN relaxation in a fixed cell, 3 runs (spin-polarised, cell with vacuum): from 6.7 min (24 atoms, 56 k-points, 4 steps) to 16 min (36 atoms, 35 k-points, 4 steps) on 16 vCPUs, summing to 32 min.", "r²SCAN single point, 6 runs (spin-polarised): from 69 s (12 atoms, 1,210 k-points) to 12 min (36 atoms, 80 k-points, cell with vacuum) on 16 vCPUs, summing to 31 min.", "Together these used 18 vCPU-hours.", "These runs were for 3 cuts of its faces together."]}}